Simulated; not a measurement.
{"formula": "Li2NbO3", "space_group": "C2/m", "property": "phonon spectrum", "method": {"name": "harmonic phonons by finite displacements in r²SCAN", "program": "The DFT code for the forces and phonopy 4.13 for the interpolation, with our own scripts for the force constants and sums", "known_error": "In our tests of r²SCAN on insulators without moments, the highest optical frequency at Γ, without any longitudinal shift, was typically 1.3% from the measured one (91 crystals) and the entropy at 298 K 1.2% (62), with nine in ten within about 6 and 4%, but one soft polar mode was 30% too low."}, "notes": ["The force constants are from frozen waves at 6 distinct wavevectors, on a superlattice that is at least 10 Å across.", "The LO–TO splitting is from Born charges and ε∞ found by perturbation theory with r²SCAN.", "The optical frequencies at Γ are without the shift of the longitudinal modes.", "The sums over the modes are given whether or not the crystal survives to each temperature, and leave out anharmonicity and thermal expansion.", "An instability between the calculated wavevectors could be missed, as could a weak one to a uniform strain.", "The Debye temperature is that of a Debye spectrum with the same mean frequency, and can lie far from the usual one, which rests on the sound waves.", "The dispersion's lines are in the reciprocal axes of the conventional cell, and run from Γ up to the wave that doubles the primitive cell. A point with * is interpolated, which is least sure for the lowest branches, and can make a real mode imaginary. At ζ = 0 the longitudinal modes have their shift for that direction.", "Wavevectors q are in the reciprocal axes of the conventional cell. After ≡ comes the shortest equivalent one."], "values": {"has_imaginary_modes": false, "highest_frequency_cm-1": 762, "optical_frequencies_at_gamma_cm-1": [121, 162, 168, 216, 227, 241, 254, 255, 266, 272, 278, 293, 298, 328, 366, 376, 377, 389, 392, 408, 412, 421, 453, 468, 478, 482, 483, 553, 582, 598, 626, 638, 685], "highest_longitudinal_frequency_at_gamma_cm-1": 762, "frequencies_at_zone_boundary_cm-1": {"q = (0, 0, 1/2)": [72, 77, 113, 131, 153, 196, 206, 234, 237, 249, 256, 278, 287, 295, 299, 336, 344, 352, 370, 374, 385, 403, 415, 435, 445, 451, 457, 468, 481, 544, 548, 562, 599, 645, 704, 735], "q = (1/2, 1/2, 0)": [78, 133, 137, 186, 186, 198, 201, 228, 241, 248, 255, 266, 273, 280, 299, 309, 323, 345, 358, 371, 373, 394, 420, 420, 431, 448, 470, 472, 489, 510, 560, 592, 620, 626, 699, 705], "q = (1, 0, 0) ≡ (0, 1, 0)": [80, 124, 149, 160, 171, 180, 191, 213, 235, 255, 270, 270, 272, 278, 288, 306, 334, 340, 353, 361, 364, 390, 423, 424, 436, 469, 475, 490, 505, 506, 534, 589, 632, 635, 646, 694], "q = (1/2, 1/2, 1/2)": [104, 125, 133, 176, 182, 184, 210, 227, 229, 248, 251, 265, 272, 287, 294, 306, 318, 333, 334, 372, 396, 407, 410, 413, 430, 434, 460, 474, 488, 510, 593, 593, 612, 655, 671, 718], "q = (1, 0, 1/2) ≡ (0, 1, 1/2)": [116, 149, 160, 162, 167, 202, 205, 227, 230, 244, 260, 271, 273, 281, 292, 295, 319, 333, 364, 368, 378, 397, 418, 421, 423, 444, 467, 479, 480, 517, 570, 598, 606, 614, 675, 700]}, "dispersion_cm-1": {"(ζ, 0, 0)": {"ζ = 0": [0, 0, 0, 133, 162, 168, 216, 227, 241, 255, 266, 272, 278, 293, 298, 328, 333, 366, 376, 377, 392, 408, 412, 421, 421, 468, 471, 478, 482, 506, 582, 598, 626, 635, 685, 744], "ζ = 1/2*": [86, 111, 157, 172, 192, 201, 206, 212, 237, 240, 257, 273, 283, 287, 299, 299, 313, 358, 365, 367, 378, 388, 404, 432, 433, 458, 465, 471, 476, 511, 583, 593, 597, 628, 685, 734], "ζ = 1": [80, 124, 149, 160, 171, 180, 191, 213, 235, 255, 270, 270, 272, 278, 288, 306, 334, 340, 353, 361, 364, 390, 423, 424, 436, 469, 475, 490, 505, 506, 534, 589, 632, 635, 646, 694]}, "(0, ζ, 0)": {"ζ = 0": [0, 0, 0, 121, 162, 168, 227, 232, 241, 254, 255, 266, 278, 279, 293, 328, 360, 369, 376, 377, 389, 392, 408, 421, 453, 468, 471, 482, 483, 487, 553, 582, 598, 638, 675, 685], "ζ = 1/2*": [57, 85, 126, 137, 162, 169, 204, 233, 238, 248, 250, 273, 273, 283, 296, 303, 330, 366, 370, 375, 376, 396, 406, 425, 460, 460, 473, 487, 492, 502, 533, 599, 609, 637, 658, 691], "ζ = 1": [80, 124, 149, 160, 171, 180, 191, 213, 235, 255, 270, 270, 272, 278, 288, 306, 334, 340, 353, 361, 364, 390, 423, 424, 436, 469, 475, 490, 505, 506, 534, 589, 632, 635, 646, 694]}, "(0, 0, ζ)": {"ζ = 0": [0, 0, 0, 122, 162, 187, 216, 227, 241, 254, 263, 266, 272, 293, 298, 328, 333, 366, 376, 383, 392, 408, 412, 421, 429, 463, 468, 478, 482, 553, 574, 582, 598, 626, 685, 739], "ζ = 1/4*": [51, 53, 107, 118, 145, 190, 210, 233, 238, 253, 260, 267, 280, 296, 314, 314, 340, 354, 371, 390, 391, 400, 410, 431, 435, 457, 464, 475, 482, 550, 558, 568, 599, 638, 696, 737], "ζ = 1/2": [72, 77, 113, 131, 153, 196, 206, 234, 237, 249, 256, 278, 287, 295, 299, 336, 344, 352, 370, 374, 385, 403, 415, 435, 445, 451, 457, 468, 481, 544, 548, 562, 599, 645, 704, 735]}}, "density_of_states": {"bin_width_cm-1": 40, "percent_of_modes": [0, 1, 3, 5, 7, 7, 12, 9, 6, 9, 9, 9, 5, 2, 5, 5, 2, 3, 1, 0]}, "mean_frequency_cm-1": 364, "mean_frequency_by_element_cm-1": {"Li": 322, "Nb": 254, "O": 429}, "debye_temperature_of_the_mean_frequency_K": 698, "widest_gap_cm-1": 0, "zero_point_energy_meV_per_atom": 67.7, "vibrational_free_energy_meV_per_atom": {"50 K": 68, "100 K": 67, "200 K": 60, "298 K": 46, "600 K": -34, "1000 K": -194}, "vibrational_entropy_J_per_K_mol_atoms": {"50 K": 0.6, "100 K": 3.1, "200 K": 10.4, "298 K": 17.2, "600 K": 32.2, "1000 K": 44.4}, "isochoric_heat_capacity_J_per_K_mol_atoms": {"50 K": 1.6, "100 K": 6.4, "200 K": 14.8, "298 K": 19.1, "600 K": 23.2, "1000 K": 24.3}, "isochoric_specific_heat_at_298_K_J_per_g_K": 0.739, "mean_on_site_force_constant_N_per_m": {"Li": 49, "Nb": 481, "O": 197}, "rms_displacement_along_one_axis_at_298_K_Å": {"Li": 0.142, "Nb": 0.061, "O": 0.078}, "rms_displacement_along_one_axis_at_0_K_Å": {"Li": 0.095, "Nb": 0.032, "O": 0.055}, "rms_displacement_by_axis_at_298_K_Å": {"Li": {"a": 0.155, "b": 0.128, "c": 0.147}, "Nb": {"a": 0.057, "b": 0.057, "c": 0.069}, "O": {"a": 0.079, "b": 0.077, "c": 0.079}}}, "structure": {"cell": {"a": 5.215, "b": 8.829, "c": 5.223, "beta": 107.83}, "sites": [["Li", "2a", 0, 0, 0], ["Li", "2d", 0, 0.5, 0.5], ["Li", "4g", 0, 0.3435, 0], ["Nb", "4h", 0, 0.1494, 0.5], ["O", "4i", 0.2538, 0, 0.7631], ["O", "8j", 0.237, 0.1733, 0.2733]], "relaxed_in": "r²SCAN", "starting_structure": "a calculated one from the Open Quantum Materials Database"}, "ground_state": {"method": "r²SCAN", "program": "dft", "energy_above_hull_meV_per_atom": 76, "magnetic_order": "none"}, "notes_on_the_results": {"notes": ["The zone's boundary is listed only where a wave doubles the cell. The softest mode there has 72% of its kinetic energy on Nb and 25% on O, and moves the atoms mostly along a.", "The spectrum has no gap wider than 6 cm⁻¹.", "The remaining notes are on the crystal's structure and ground state.", "At its size, the gap in r²SCAN is typically 20 to 40% too narrow, by our tests, and can be under half the real one."]}, "run_times": {"this_property": ["r²SCAN single point, 99 runs: from 8 s (12 atoms, 504 k-points) to 27 s (24 atoms, 252 k-points) on 16 vCPUs (AMD EPYC), summing to 30 min.", "r²SCAN DFPT permittivity and Born charges with their ground state (12 atoms, 216 k-points, further k-points of its own for the field's response): 17 s on 16 vCPUs (AMD EPYC).", "phonopy, phonon spectrum and thermal properties from given force constants (12 atoms): 6 s on 4 vCPUs (AMD EPYC).", "phonopy, phonon density of states from given force constants (12 atoms): 4 s on 4 vCPUs (AMD EPYC).", "phonopy, phonon dispersion from given force constants (12 atoms): 2 s on 4 vCPUs (AMD EPYC).", "Together these used 8.2 vCPU-hours."]}}